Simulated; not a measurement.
{"material": "amorphous Hf₀.₈Sr₀.₂O₁.₃₁N₀.₃₃ on 4H-SiC", "family": "amorphous insulators on GaN and silicon carbide", "design": {"channel": "4H-SiC", "host": "Hf", "guest": "Sr", "share": 0.2, "nitrogen": 0.2}, "what": "one cell of amorphous Hf₀.₈Sr₀.₂O₁.₃₁N₀.₃₃", "formula": "Hf32Sr8N14O51", "method": "Quenched from the melt with the learned potential PET-MAD, which also gave the vibrations, and relaxed with its cell in r²SCAN (our DFT code). The gap with vibrations is from one snapshot, so its difference from the gap at rest is noisy. A gap is at Γ. It passes over one filled level for every 20 anions, and up to as many empty ones that are spread over fewer than ten atoms. The optical permittivity is from r²SCAN in VASP.", "check_against_measurements": {"summary": "Barriers for holes were compared with 18 photoemission values from three groups, mostly of simple oxides on GaN. A change of insulator within one group's values was 0.63 eV off, against 1.03 eV for predicting no change, but among the metal oxides alone it was hardly better than predicting no change. Barriers for electrons failed the same check (1.6 eV off, no better than no change), and oxynitrides, the interface's own dipole and the other properties are unchecked.", "properties": {"barrier for holes": {"bar": "missed, with an error in a change of 0.63 eV, where 0.5 was allowed and predicting no change gives 1.03", "least_change_taken_as_resolved": "0.65 eV"}}, "failed": {"barrier for electrons": "an error in a change of 1.63 eV, against a bar of 0.50 and 1.60 for predicting no change"}}, "known_limit": "Against 12 measured cases on GaN and SiC, ten of this method's conduction edges were within about 0.8 eV, as often high as low. MgO's was about 3 eV too low, and that of an oxide of Al and Ti 1.5 eV too high. So a change in the barrier for electrons between insulators was no better than predicting none.", "caveats": ["By our own rule, a cell is partly crystallised if its cations' strongest Bragg peak is over half a perfect crystal's. Glassy ones have 0.15 to 0.4 of it, and some lie between.", "The hybrid's gaps of these glasses can miss those of real films by about 2 eV either way. Silica's is 9.9 eV against a measured 8.9 (Afanas'ev and Stesmans, 2000), and MgO's barriers on GaN are 2.3 eV for holes and 0.1 for electrons, against a measured 1.2 and 2.8 (Supardan and colleagues, 2019)."], "quench_ps": 13.8, "partly_crystallised": false, "density_g_cm3": 8.102, "optical_permittivity_zz": 4.378, "gap_ev": {"r2scan": 3.26, "hse06": 4.037, "dielectric_dependent_pbe0": 4.604, "dielectric_dependent_pbe0_with_vibrations": 4.3}, "cations": {"Hf": {"anions_around": 5.75, "median_bond_angstrom": 2.104}, "Sr": {"anions_around": 6.75, "median_bond_angstrom": 2.673}}, "largest_force_left_ev_angstrom": 0.049, "structure_from_learned_potential": {"lattice_angstrom": [[11.456, 0.0, 0.0], [0.0, 11.456, 0.0], [0.0, 0.0, 11.456]], "sites_fractional": [["O", 0.8227, 0.5831, 0.338], ["Hf", 0.8872, 0.3898, 0.646], ["Hf", 0.5678, 0.8044, 0.4446], ["Sr", 0.6193, 0.2781, 0.505], ["Hf", 0.4461, 0.5391, 0.5036], ["Hf", 0.0354, 0.263, 0.4662], ["N", 0.2469, 0.1658, 0.234], ["O", 0.7378, 0.619, 0.0914], ["O", 0.4366, 0.9042, 0.8694], ["N", 0.9782, 0.8821, 0.536], ["O", 0.315, 0.576, 0.9556], ["O", 0.015, 0.8673, 0.117], ["Sr", 0.9027, 0.5142, 0.9705], ["Hf", 0.4665, 0.7367, 0.2068], ["O", 0.2134, 0.9606, 0.4319], ["Hf", 0.2774, 0.1404, 0.5874], ["Hf", 0.6265, 0.4943, 0.7835], ["Hf", 0.1524, 0.7599, 0.1631], ["Hf", 0.0163, 0.8235, 0.9358], ["Hf", 0.4753, 0.7493, 0.7681], ["O", 0.5383, 0.7975, 0.0589], ["O", 0.3722, 0.0143, 0.6645], ["O", 0.0484, 0.4217, 0.5563], ["N", 0.9239, 0.0332, 0.9972], ["N", 0.1309, 0.4777, 0.7808], ["Hf", 0.4265, 0.2601, 0.8357], ["Hf", 0.6706, 0.5467, 0.2388], ["O", 0.3348, 0.1154, 0.8911], ["O", 0.5369, 0.6236, 0.8757], ["Sr", 0.2654, 0.7885, 0.5498], ["N", 0.2077, 0.2723, 0.4781], ["O", 0.3053, 0.6682, 0.1774], ["Sr", 0.5887, 0.0051, 0.6685], ["O", 0.6993, 0.7232, 0.5336], ["O", 0.6399, 0.9586, 0.4577], ["Hf", 0.0386, 0.9324, 0.3873], ["O", 0.9895, 0.2312, 0.6423], ["Hf", 0.2774, 0.9686, 0.8112], ["Hf", 0.7925, 0.0413, 0.4222], ["O", 0.5072, 0.5726, 0.6648], ["O", 0.4816, 0.8088, 0.6015], ["O", 0.8923, 0.5657, 0.5934], ["N", 0.8384, 0.338, 0.8092], ["Hf", 0.3486, 0.4913, 0.0951], ["Hf", 0.9675, 0.0426, 0.6279], ["O", 0.5698, 0.23, 0.7288], ["O", 0.8699, 0.9537, 0.2862], ["O", 0.789, 0.0904, 0.5925], ["O", 0.6072, 0.505, 0.409], ["Hf", 0.33, 0.2853, 0.3442], ["O", 0.4128, 0.0186, 0.1256], ["O", 0.0604, 0.7459, 0.7859], ["O", 0.6281, 0.7277, 0.2874], ["O", 0.901, 0.9553, 0.7659], ["O", 0.3534, 0.3407, 0.9858], ["Hf", 0.748, 0.5661, 0.4973], ["O", 0.8394, 0.3418, 0.467], ["Hf", 0.8436, 0.3018, 0.2868], ["Hf", 0.3431, 0.1791, 0.0772], ["O", 0.6963, 0.9637, 0.0705], ["O", 0.7368, 0.2074, 0.0356], ["O", 0.2953, 0.7641, 0.7663], ["Hf", 0.3241, 0.0117, 0.3017], ["O", 0.5157, 0.1668, 0.998], ["N", 0.3093, 0.2783, 0.7024], ["N", 0.5924, 0.3716, 0.9145], ["O", 0.7552, 0.5923, 0.8333], ["O", 0.0674, 0.7469, 0.3131], ["O", 0.4534, 0.2905, 0.191], ["O", 0.2745, 0.5564, 0.5519], ["Hf", 0.1821, 0.6291, 0.855], ["Hf", 0.5329, 0.9811, 0.0001], ["Hf", 0.7046, 0.2356, 0.8571], ["Sr", 0.0291, 0.5647, 0.4089], ["O", 0.6394, 0.8248, 0.8117], ["N", 0.7386, 0.1606, 0.305], ["O", 0.3912, 0.1312, 0.4284], ["O", 0.2022, 0.9283, 0.1955], ["N", 0.9655, 0.1777, 0.1842], ["N", 0.9803, 0.0964, 0.4413], ["O", 0.1535, 0.949, 0.9391], ["O", 0.0471, 0.3899, 0.0396], ["O", 0.1499, 0.0518, 0.6885], ["Hf", 0.6768, 0.71, 0.9521], ["Hf", 0.2058, 0.4174, 0.6346], ["Hf", 0.7968, 0.9557, 0.9047], ["Sr", 0.8682, 0.7549, 0.6893], ["N", 0.7262, 0.3894, 0.1892], ["O", 0.7028, 0.4392, 0.6263], ["O", 0.247, 0.4116, 0.2209], ["O", 0.4327, 0.3742, 0.459], ["N", 0.0929, 0.6781, 0.0106], ["O", 0.0162, 0.3683, 0.314], ["Hf", 0.8151, 0.0825, 0.1453], ["Hf", 0.1027, 0.3002, 0.1669], ["N", 0.8403, 0.7874, 0.9469], ["O", 0.4438, 0.8774, 0.3146], ["Hf", 0.0762, 0.0391, 0.0904], ["Sr", 0.842, 0.7724, 0.1963], ["Hf", 0.5998, 0.3079, 0.0871], ["Sr", 0.0719, 0.2696, 0.8593], ["O", 0.4326, 0.6771, 0.4026], ["O", 0.6583, 0.0561, 0.8604], ["O", 0.5035, 0.5497, 0.163], ["O", 0.1649, 0.182, 0.0289]]}, "structure_after_r2scan": {"lattice_angstrom": [[11.531, -0.032, 0.188], [-0.032, 11.741, -0.116], [0.188, -0.116, 11.245]], "sites_fractional": [["O", 0.8165, 0.5708, 0.3321], ["Hf", 0.8748, 0.3862, 0.6373], ["Hf", 0.5757, 0.8087, 0.4475], ["Sr", 0.5891, 0.2888, 0.4801], ["Hf", 0.4291, 0.5509, 0.4946], ["Hf", 0.0275, 0.2455, 0.4673], ["N", 0.239, 0.1452, 0.2285], ["O", 0.7382, 0.6091, 0.0869], ["O", 0.4297, 0.9224, 0.8612], ["N", 0.0345, 0.8731, 0.56], ["O", 0.3096, 0.5715, 0.9568], ["O", 0.0769, 0.9112, 0.1838], ["Sr", 0.9068, 0.5318, 0.9404], ["Hf", 0.4512, 0.7627, 0.2142], ["O", 0.2227, 0.9413, 0.4018], ["Hf", 0.2844, 0.1532, 0.5886], ["Hf", 0.6142, 0.5089, 0.7758], ["Hf", 0.1719, 0.7567, 0.1727], ["Hf", 0.0184, 0.832, 0.9334], ["Hf", 0.4681, 0.765, 0.7799], ["O", 0.5368, 0.8022, 0.0607], ["O", 0.3569, 0.0077, 0.6515], ["O", 0.0411, 0.4091, 0.5611], ["N", 0.919, 0.012, 0.0169], ["N", 0.132, 0.4813, 0.7838], ["Hf", 0.4341, 0.2708, 0.8284], ["Hf", 0.662, 0.542, 0.234], ["O", 0.3265, 0.1335, 0.8832], ["O", 0.5339, 0.6388, 0.8738], ["Sr", 0.2586, 0.8001, 0.5551], ["N", 0.198, 0.2626, 0.481], ["O", 0.3149, 0.6434, 0.1933], ["Sr", 0.5871, 0.0091, 0.6713], ["O", 0.7106, 0.7286, 0.5298], ["O", 0.6422, 0.9613, 0.468], ["Hf", 0.0452, 0.9144, 0.3901], ["O", 0.9763, 0.2205, 0.6398], ["Hf", 0.2704, 0.9932, 0.8125], ["Hf", 0.7994, 0.0299, 0.4271], ["O", 0.4942, 0.5691, 0.6552], ["O", 0.4966, 0.8138, 0.6152], ["O", 0.8875, 0.5597, 0.5835], ["N", 0.8399, 0.3427, 0.807], ["Hf", 0.3444, 0.4924, 0.0974], ["Hf", 0.9826, 0.0291, 0.6349], ["O", 0.569, 0.2192, 0.7157], ["O", 0.8682, 0.8988, 0.3417], ["O", 0.8075, 0.0389, 0.6084], ["O", 0.5938, 0.5179, 0.412], ["Hf", 0.315, 0.2769, 0.3368], ["O", 0.4217, 0.0318, 0.1171], ["O", 0.054, 0.7343, 0.794], ["O", 0.6151, 0.7182, 0.2833], ["O", 0.9303, 0.9398, 0.7862], ["O", 0.3669, 0.3415, 0.995], ["Hf", 0.7402, 0.5705, 0.4954], ["O", 0.8286, 0.3143, 0.4729], ["Hf", 0.8333, 0.298, 0.2909], ["Hf", 0.3386, 0.1795, 0.0713], ["O", 0.69, 0.9792, 0.0684], ["O", 0.7271, 0.2296, 0.0278], ["O", 0.2959, 0.7508, 0.7718], ["Hf", 0.3408, 0.0082, 0.2938], ["O", 0.5154, 0.1724, 0.9777], ["N", 0.3199, 0.2929, 0.6933], ["N", 0.5827, 0.3782, 0.8926], ["O", 0.7472, 0.6049, 0.822], ["O", 0.0697, 0.7298, 0.3139], ["O", 0.4476, 0.265, 0.1962], ["O", 0.2552, 0.5589, 0.5436], ["Hf", 0.1845, 0.6307, 0.8583], ["Hf", 0.5381, 0.9881, 0.9903], ["Hf", 0.7009, 0.2446, 0.8481], ["Sr", 0.0351, 0.5523, 0.4108], ["O", 0.6414, 0.8471, 0.8424], ["N", 0.7491, 0.1453, 0.3022], ["O", 0.3933, 0.1405, 0.4266], ["O", 0.3091, 0.861, 0.1853], ["N", 0.9536, 0.1916, 0.1721], ["N", 0.9876, 0.0763, 0.4429], ["O", 0.1487, 0.9603, 0.9436], ["O", 0.0285, 0.4086, 0.0411], ["O", 0.1515, 0.0803, 0.7044], ["Hf", 0.6769, 0.7128, 0.959], ["Hf", 0.2005, 0.4201, 0.6303], ["Hf", 0.7959, 0.9471, 0.9023], ["Sr", 0.8843, 0.7541, 0.6743], ["N", 0.6988, 0.3744, 0.2123], ["O", 0.6957, 0.4423, 0.621], ["O", 0.2396, 0.398, 0.2153], ["O", 0.4086, 0.3907, 0.4348], ["N", 0.0967, 0.7, 0.0214], ["O", 0.0062, 0.3609, 0.32], ["Hf", 0.7983, 0.1072, 0.1241], ["Hf", 0.0876, 0.3147, 0.157], ["N", 0.8429, 0.7858, 0.9623], ["O", 0.4755, 0.8985, 0.3263], ["Hf", 0.066, 0.059, 0.0963], ["Sr", 0.8614, 0.7534, 0.1994], ["Hf", 0.5758, 0.3251, 0.085], ["Sr", 0.0619, 0.2763, 0.8498], ["O", 0.4224, 0.6996, 0.4137], ["O", 0.681, 0.0673, 0.8533], ["O", 0.5142, 0.4962, 0.1355], ["O", 0.156, 0.1996, 0.0266]]}, "run_times": ["r²SCAN and HSE06 on the channel's crystal in our DFT code (8 atoms): 8 s on 16 vCPUs (Intel Xeon).", "melt, quench and vibrations of the glass with PET-MAD, 6 runs (105 atoms): 1,721 to 2,619 s each on 4 vCPUs (AMD EPYC).", "r²SCAN relaxation of the glass in our DFT code, 6 runs (105 atoms): 203 to 1,195 s each on 16 vCPUs (AMD EPYC, Intel Xeon).", "levels of the glass in our DFT code, once with HSE06 and twice with dielectric-dependent PBE0, 6 runs (105 atoms): 638 to 1,924 s each on 16 vCPUs (AMD EPYC, Intel Xeon).", "melt and quench of the insulator on the channel with PET-MAD, 10 runs (274 atoms): 914 to 1,472 s each on 16 vCPUs (AMD EPYC, Intel Xeon).", "r²SCAN relaxation of the stack in our DFT code, 10 runs (370 atoms): 238 to 1,042 s each on 16 vCPUs (AMD EPYC, Intel Xeon)."]}